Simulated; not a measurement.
{"formula": "CsV4Se8O24Cl", "space_group": "I4", "property": "magnetic ordering temperature, exchange couplings and magnons", "method": {"name": "r²SCAN+U (U = 1 eV on V) fit to collinear orders' energies, with a classical Monte Carlo", "program": "The DFT code and UppASD 6.0.2", "known_error": "On oxides and fluorides with a U it was mostly too low, and came within a quarter of the measured ordering temperature for 7 of 9 in our first test but only 1 of 11 in a second, where it gave 0.1 to 2 times the measured one, and it was far too high for a ferromagnetic iodide."}, "notes": ["These values belong to the calculated collinear order, which may well not be the real one, and another order would have others.", "The couplings are from the energies of collinear orders, with the relaxed crystal held. 18 runs were made, in cells of up to 76 atoms. The k-meshes have 8 to 24 points.", "The Curie–Weiss temperature is much rougher than an ordering temperature, and can have the wrong sign where couplings compete.", "A coupling's neighbours are the number of such pairs that an atom of its first site has, on average.", "With the same couplings, quantum spins S would have mean-field and Curie–Weiss temperatures (S + 1)/S times as large as these classical ones.", "With a U the couplings and magnons may still be too strong. Classical spins order too low, which can hide that in the temperature.", "The remaining notes are on the crystal's structure and ground state.", "r²SCAN+U can choose the wrong magnetic order, or give one to a crystal that really has none.", "A U can give moments to a compound with one d electron that really has none, as it does the metal SrVO₃, and VO₂, whose ions really pair."], "caution": "Some of these results are doubtful; see the notes after them.", "values": {"curie_temperature_K": 3.0, "mean_field_temperature_K": 7.4, "curie_weiss_temperature_K": 7.4, "model_keeps_the_order": true, "magnon_bandwidth_meV": 7.7, "spin_wave_stiffness_meV_Å2": 6.8, "exchange_stiffness_pJ_per_m": 0.02, "mean_spins_with_what_they_induce_μB": {"V": 1.0}, "chief_couplings": [{"pair": "V–V", "distance_Å": 3.55, "neighbours": 2, "J_meV": 0.86}, {"pair": "V–V", "distance_Å": 6.43, "neighbours": 2, "J_meV": 0.1}]}, "structure": {"cell": {"a": 12.937, "c": 7.086}, "sites": [["Cs", "2a", 0, 0, 0.0025], ["V", "8c", 0.2432, 0.2536, 0.7889], ["Se", "8c", 0.0329, 0.2305, 0.5068], ["Se", "8c", 0.0532, 0.6581, 0.008], ["Cl", "2a", 0, 0, 0.5019], ["O", "8c", 0.0395, 0.3763, 0.5098], ["O", "8c", 0.1021, 0.7207, 0.1954], ["O", "8c", 0.1044, 0.7212, 0.8224], ["O", "8c", 0.1065, 0.2055, 0.6959], ["O", "8c", 0.1092, 0.2078, 0.3196], ["O", "8c", 0.2101, 0.2742, 0.0094]], "relaxed_in": "r²SCAN+U (U = 1 eV on V)", "starting_structure": "a measured one from the Crystallography Open Database"}, "ground_state": {"method": "r²SCAN+U", "program": "dft", "energy_above_hull_meV_per_atom": 0, "magnetic_order": "ferromagnetic", "kind_of_order_is_decided_in_this_method": false}, "notes_on_the_results": {"notes": ["They are fitted to E = −Σ J e·e over pairs of unit vectors, so a positive J favours parallel spins. There are 7 couplings, out to 7.5 Å, which take in those of longer bonds. Of the couplings, 5 are too small to tell from none, and taken as none. The fit has no separate term for one bond within that reach, at 7.49 Å, so its coupling is either missing or taken in by others. The fit misses the energies by 0.04 meV per spin, where those energies span 2.0 meV per spin. So large a misfit could hide weak couplings that matter, so the results are rough.", "All of one atom's couplings add up to: V +1.92 meV.", "In the model this order is stable against every small turn, so no spiral, canting or other order lies lower.", "The magnons are from linear spin-wave theory without anisotropy. Their stiffness is the geometric mean of three principal values that run from 3.9 to 22 meV Å².", "The remaining notes are on the crystal's structure and ground state.", "The magnetic order is undecided, since the lowest states are too close to rank with confidence.", "The gap depends on the order: in r²SCAN+U and on the same k-points, another state, with opposed spins and no net moment, has a gap that is 0.05 eV wider."]}, "run_times": {"this_property": ["r²SCAN+U single point, 18 runs (spin-polarised): from 20 s (76 atoms, 8 k-points) to 63 s (76 atoms, 12 k-points) on 16 vCPUs (AMD EPYC), summing to 12 min.", "UppASD, classical Heisenberg Monte Carlo temperature scan with the model's ground state and spin waves (4 spins and 8 couplings per cell, supercells of some thousands of spins): 32 s on 16 vCPUs (AMD EPYC).", "Together these used 3.4 vCPU-hours."]}}